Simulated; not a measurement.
{"formula": "TlVCl2F", "space_group": "P4/mmm", "property": "effective masses", "method": {"name": "r²SCAN+U without spin–orbit coupling or phonons, as the bare bands' conductivity masses, averaged over each edge's carriers at 300 K", "program": "The DFT code and BoltzTraP2 26.3.1"}, "notes": ["A carrier's mass is the harmonic mean over directions.", "The distance to the next band is the least at one k-point, among the states within 0.1 eV of the edge.", "Spin–orbit coupling on its heavy atoms can change the masses markedly.", "The moments are held in their order, which a real crystal may have lost at 300 K. Another order, even of nearly the same energy, can halve or double a heavy mass.", "These masses can depend strongly on the U, and with the same U two codes differed by a quarter in one of our tests. Real carriers in such a crystal may hop as small polarons, which are left out.", "The remaining notes are on the crystal's structure and ground state.", "In our tests on five chlorides and bromides, the gap in r²SCAN with a U was up to 1.5 eV too narrow. We have tested no fluoride, whose gap may be several eV too narrow.", "With spin–orbit coupling a gap in r²SCAN+U is usually too narrow, so it needn't be nearer the real one than the gap without.", "r²SCAN+U can choose the wrong magnetic order, or give one to a crystal that really has none."], "caution": "Some of these results are doubtful; see the notes after them.", "values": {"electron_mass_mₑ": 0.31, "electron_masses_by_direction_mₑ": {"in the ab plane": 0.38, "along c": 0.23}, "electron_density_of_states_mass_mₑ": 0.32, "effective_density_of_conduction_states_at_300_K_per_cm3": 4.5e+18, "distance_to_the_next_conduction_band_of_its_spin_eV": 0.82, "hole_mass_mₑ": 9.6, "hole_masses_by_direction_mₑ": {"in the ab plane": 10, "along c": 8.3}, "hole_density_of_states_mass_mₑ": 19, "effective_density_of_valence_states_at_300_K_per_cm3": 2.1e+21, "distance_to_the_next_valence_band_of_its_spin_eV": 0.0}, "structure": {"cell": {"a": 5.088, "c": 4.095}, "sites": [["Tl", "1a", 0, 0, 0], ["V", "1d", 0.5, 0.5, 0.5], ["Cl", "2e", 0, 0.5, 0.5], ["F", "1c", 0.5, 0.5, 0]], "relaxed_in": "r²SCAN+U (U = 1 eV on V)", "starting_structure": "a calculated one from the Alexandria database"}, "ground_state": {"method": "r²SCAN+U", "program": "dft", "energy_above_hull_meV_per_atom": 46, "magnetic_order": "antiferromagnetic"}, "notes_on_the_results": {"notes": ["The magnetic cell is twice as large as the crystal's primitive cell. That folds the bands, so the next band can be the same one, brought from another wavevector."], "on_the_method": {"known_error": "We have no test on magnets or on bands as narrow as its holes', whose masses depend strongly on the functional and the U, and whose real carriers often hop as small polarons."}}, "run_times": {"this_property": ["r²SCAN+U single point with band energies, 6 runs (10 atoms, 192 k-points, spin-polarised): from 10 s (bands at 55 k-points) to 70 s (bands at 320 k-points) on 16 vCPUs, summing to 2.7 min.", "r²SCAN+U single point with band energies (10 atoms, 192 k-points, bands at 1 k-point, spin-polarised): 18 s on 4 vCPUs (Intel Xeon).", "BoltzTraP2, band interpolation and Boltzmann transport (10 atoms, 8 bands, 293 irreducible k-points): 14 s on 4 vCPUs (AMD EPYC).", "Together these used 45 vCPU-minutes."]}}